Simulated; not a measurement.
{"property": "core-level binding energies and their shifts (XPS)", "surface": "TiN(111), with a full layer of NH in the places of the next N", "species": "What this step leaves on the surface.", "step": "Co-reactant's ligand exchange, on TiN(111), with a full layer of NH in the places of the next N: first Ti(NEtMe)₄ binds at N–H and loses NEtMe as HNEtMe; and in this step NH₃ replaces the grafted group's NEtMe with NH₂, releasing HNEtMe", "equation": "N–Ti(NEtMe)₃* + NH₃ → N–Ti(NH₂)(NEtMe)₂* + HNEtMe", "notation": "A star marks what is bound to the surface. The atoms before a grafted atom count the surface's hydrogens that its ligands have taken, and it may be bonded to more. NEtMe is ethylmethylamido.", "molecules": ["Ti(NEtMe)₄, tetrakis(ethylmethylamido)titanium", "NH₃, ammonia", "HNEtMe, ethylmethylamine"], "structure_from": "r²SCAN+rVV10 in our DFT code relaxed it, after a search with a learned potential. In that functional the step's energy is +0.17 eV, where a negative one is downhill. That doesn't show that the step occurs, and the product may have lower forms.", "series": ["Core levels after a step on several surfaces: first Ti(NEtMe)₄ binds at X–H and loses NEtMe as HNEtMe; and in this step NH₃ replaces the grafted group's NEtMe with NH₂, releasing HNEtMe, changing the surface", "Core levels after a step on TiN(111), with a full layer of NH in the places of the next N: first TiL₄ binds at N–H and loses L as HL; and in this step NH₃ replaces the grafted group's L with NH₂, releasing HL, changing the ligand L"], "slab": "The slab was cut from the bulk crystal, with 7 atomic layers, of which 4 are Ti. The lowest 3 are held at the bulk's places. A held layer of O covers its back. Here its cell has 49 Ti, 51 N, 12 O, 29 H and 6 C in all, on 0.93 nm², which makes 1.08 of the added species per nm². The full, ordered layer is an idealised ending.", "definition": "A binding energy is the energy that takes one electron out of that atom's core shell, with the other electrons relaxed and the nuclei held, as in the main line of an X-ray photoelectron spectrum (XPS). It counts from the Fermi level. For a shift from a gas, the clean face's work function is added. A shift is this line less the other, so that a positive one is a higher binding energy. Its initial-state part is the change in the depth of the shell's Kohn–Sham level without a hole, and its final-state part is the rest, which is negative where the hole is better screened. Satellites, multiplets and vibrations are left out.", "method": "Plane-wave PAW DFT in VASP 6.6.1, in r²SCAN, RPBE and PBEsol, all on that one structure, with a cutoff of 450 eV, real-space projectors, Gaussian smearing of 0.15 eV, a shifted 3×3 mesh, and the Coulomb kernel cut off across the vacuum. The PAW files are Ti_sv, N_GW, O, H and C. Each energy is the difference of two self-consistent total energies, with and without the hole (ΔSCF). The hole is spherical and has no spin, and the rest of the core is frozen. The runs have no spin. The electron goes to the Fermi level. Our own classical correction, for a charge and its mirror image with the calculated dipole, takes out the repulsion of the hole's periodic images. Charges are Bader's, from critic2, and count the hole's own. They're only a rough guide to a shift, since a hole makes its atom's basin swell, and the border between two atoms of one element moves easily. So a species' gain of Bader electrons overstates what the hole draws from the slab, most of all where its atom is bonded to the surface. A bond here is a distance within about 0.4 Å of the sum of two covalent radii.", "scale": "The calculation gives only differences, so each functional is made to match one measured line of each element, which no shift depends on: Ti 2p3/2 at 453.8 eV from the Fermi level in titanium (as given by the X-Ray Data Booklet); N 1s at 405.52 eV in NH3 gas (as given by Jana and Herbert, 2023); C 1s at 290.84 eV in CH4 gas (as given by Wang and Chong, 2025).", "known_errors": "Our lab check was on faces of metals, clean and with atoms or small molecules. r²SCAN missed 19 measured shifts of the substrate's own top atoms by 0.07 eV on average, or 20% of their mean size (RPBE by 0.06 eV and PBEsol by 0.06 eV), and by 0.1 at most, and had the right sign in 15 of the 15 of 0.2 eV or more. It missed 34 binding energies by 0.20 eV on average, or 0.05% (RPBE by 0.26 eV and PBEsol by 0.27 eV), and by 0.7 at most. In a change of those from one species or surface to another it missed by 0.29 eV, or 23% of the changes' mean size. That met our own marks. It had no case like this one, with such a species on this sort of substrate, so these values' errors may be larger. A transition metal's own line in a compound is less sure: r²SCAN missed 6 measured shifts of Ti, Cr, Fe and Co between gases by 0.45 eV on average, or 18% (HSE06 by 0.30 eV). The scale of Ti is set in a metallic crystal, and carries over to other materials less well. On such scales r²SCAN's binding energies of gases were off from measurements by -0.1 to +0.1 eV for Sn, -1.2 to -0.3 eV for Ti, -1.1 to -0.3 eV for Cr, +0.3 to +0.4 eV for Fe and +0.2 to +0.9 eV for Co (at most 0.3%), and no other element was tested. A distance between such a line and another element's has that error too, and shifts between like compounds should be surer. On the molecules by which we chose the PAW files, r²SCAN's shifts differed on average from those of all-electron PySCF, whose whole core relaxes, by 0.09 eV for Ti (3%; 3 molecules; 0.10 eV in the final-state part alone), 0.04 eV for N (1%; 8 molecules; 0.02 eV in the final-state part alone) and 0.05 eV for C (1%; 10 molecules; 0.03 eV in the final-state part alone). In tests on Al, Cu or Ru, a line moved by 0.02 eV on average and 0.07 at most with the holes twice as far apart, at the same coverage (6 holes, in PBEsol); by 0.01 eV on average and 0.02 at most with a finer k-mesh (6 holes, in PBEsol); by 0.04 eV on average and 0.14 at most with a cutoff of 600 eV and exact projectors (6 holes, in r²SCAN). At the top of a tall species the holes' distance moved one by 0.11 eV. No thicker slab of a metal was tested. No shift of a surface species from a free molecule was checked against measurements, and such a one also has the error of the face's vacuum level. The lines are for this coverage, and include the field of the species in the other cells. In three PBEsol tests outside metals, a quarter of the coverage moved a line by 0.14 to 0.37 eV, or 14 to 27% of the species' change to the vacuum level. A line also depends on its structure: bonds 0.02 Å shorter moved one molecule's Hf 4f by 0.22 eV.", "substrate": {"about": "Its own lines are of a hole in a supercell of 128 atoms of the bulk crystal, at the slab's calculated lattice. The scales' crystals have lattices of their own, so even a pure metal's line can differ a little from the one that sets its scale.", "binding_energy_eV": {"Ti 2p3/2": {"r²SCAN": 454.73, "RPBE": 454.75, "PBEsol": 454.76}, "N 1s": {"r²SCAN": 397.22, "RPBE": 397.22, "PBEsol": 397.43}}, "clean_face's_work_function_eV": {"r²SCAN": 2.43, "RPBE": 2.39, "PBEsol": 2.54}, "work_function_with_the_species_in_r²SCAN_eV": 3.12}, "lines": [{"line": "Ti 2p3/2", "atom": "Ti1", "which_is": "Ti in C6H18N3Ti, bonded to 3 N, and to 3 N of the surface", "atoms_like_it_with_itself": 1, "bond_lengths_ang": {"N": [1.97, 1.97, 1.98], "surface N": [2.07, 2.36, 2.45]}, "height_over_the_clean_face's_outermost_heavy_atom_ang": 1.6, "doubt": "So cases with and without spin compare poorly.", "binding_energy_eV": {"RPBE": 455.67, "PBEsol": 455.6}, "shifts": [{"from": "the substrate's own line", "eV": {"RPBE": 0.91, "PBEsol": 0.84}, "initial-state_part_in_r²SCAN_eV": 0.53, "final-state_part_in_r²SCAN_eV": 0.57}, {"from": "free Ti(NEtMe)4's Ti bonded to 4 N", "eV": {"RPBE": -2.22, "PBEsol": -2.07}, "initial-state_part_in_r²SCAN_eV": 0.23, "final-state_part_in_r²SCAN_eV": -2.44}], "in_r²SCAN": {"bader_charge_without_and_with_the_hole_e": [2.1, 1.75], "species'_gain_of_bader_electrons_with_the_hole": 1.06, "correction_for_the_hole's_images_already_included_eV": 0.0}}, {"line": "N 1s", "atom": "N2", "which_is": "N in C6H18N3Ti, bonded to 2 H and Ti", "atoms_like_it_with_itself": 1, "bond_lengths_ang": {"H": [1.01, 1.01], "Ti": [1.98]}, "height_over_the_clean_face's_outermost_heavy_atom_ang": 2.5, "doubt": "With a hole in every cell the work function is under 2 eV, so the species probably draws too many electrons. In one such test, putting the holes twice as far apart cut those by 30%, and the line by 0.11 eV.", "binding_energy_eV": {"r²SCAN": 397.65, "RPBE": 397.58, "PBEsol": 397.68}, "shifts": [{"from": "the substrate's own line", "eV": {"r²SCAN": 0.43, "RPBE": 0.36, "PBEsol": 0.25}, "initial-state_part_in_r²SCAN_eV": -1.09, "final-state_part_in_r²SCAN_eV": 1.52}, {"from": "free NH3's N bonded to 3 H", "eV": {"r²SCAN": -5.44, "RPBE": -5.56, "PBEsol": -5.3}, "initial-state_part_in_r²SCAN_eV": -1.64, "final-state_part_in_r²SCAN_eV": -3.8}], "in_r²SCAN": {"bader_charge_without_and_with_the_hole_e": [-1.33, -1.26], "species'_gain_of_bader_electrons_with_the_hole": 0.55, "correction_for_the_hole's_images_already_included_eV": -0.06}}, {"line": "C 1s", "atom": "C3", "which_is": "C in C6H18N3Ti, bonded to 3 H and N", "atoms_like_it_with_itself": 2, "bond_lengths_ang": {"H": [1.09], "N": [1.45]}, "height_over_the_clean_face's_outermost_heavy_atom_ang": 2.8, "doubt": "With a hole in every cell the work function is under 2 eV, so the species probably draws too many electrons. In one such test, putting the holes twice as far apart cut those by 30%, and the line by 0.11 eV.", "binding_energy_eV": {"r²SCAN": 285.92, "RPBE": 285.84, "PBEsol": 285.82}, "shifts": [{"from": "free Ti(NEtMe)4's C bonded to 3 H and N (the mean of 4 such atoms, at 290.72 eV in r²SCAN, which lie from 290.63 to 290.85)", "eV": {"r²SCAN": -2.37, "RPBE": -2.4, "PBEsol": -2.33}, "initial-state_part_in_r²SCAN_eV": -0.86, "final-state_part_in_r²SCAN_eV": -1.51}], "in_r²SCAN": {"bader_charge_without_and_with_the_hole_e": [0.35, -0.76], "species'_gain_of_bader_electrons_with_the_hole": 0.45, "range_of_the_like_atoms'_initial-state_shifts_from_this_one_eV": [0.0, 0.19], "correction_for_the_hole's_images_already_included_eV": -0.11}}, {"line": "N 1s", "atom": "N4", "which_is": "N in C6H18N3Ti, bonded to 2 C and Ti", "atoms_like_it_with_itself": 2, "bond_lengths_ang": {"C": [1.44, 1.45], "Ti": [1.97]}, "hydrogen_bonds": ["accepted from N, 2.18 Å from the H"], "height_over_the_clean_face's_outermost_heavy_atom_ang": 2.6, "doubt": "With a hole in every cell the work function is under 2 eV, so the species probably draws too many electrons. In one such test, putting the holes twice as far apart cut those by 30%, and the line by 0.11 eV.", "binding_energy_eV": {"r²SCAN": 397.93, "RPBE": 397.88, "PBEsol": 398.04}, "shifts": [{"from": "the substrate's own line", "eV": {"r²SCAN": 0.71, "RPBE": 0.66, "PBEsol": 0.61}, "initial-state_part_in_r²SCAN_eV": -0.56, "final-state_part_in_r²SCAN_eV": 1.27}, {"from": "free Ti(NEtMe)4's N bonded to 2 C and Ti", "eV": {"r²SCAN": -2.27, "RPBE": -2.29, "PBEsol": -2.22}, "initial-state_part_in_r²SCAN_eV": -0.74, "final-state_part_in_r²SCAN_eV": -1.53}], "in_r²SCAN": {"bader_charge_without_and_with_the_hole_e": [-1.23, -1.17], "species'_gain_of_bader_electrons_with_the_hole": 0.54, "range_of_the_like_atoms'_initial-state_shifts_from_this_one_eV": [0.0, 0.07], "correction_for_the_hole's_images_already_included_eV": -0.1}}, {"line": "C 1s", "atom": "C5", "which_is": "C in C6H18N3Ti, bonded to 2 H, N and C", "atoms_like_it_with_itself": 2, "bond_lengths_ang": {"H": [1.09], "N": [1.46], "C": [1.53]}, "height_over_the_clean_face's_outermost_heavy_atom_ang": 3.7, "doubt": "With a hole in every cell the work function is under 2 eV, so the species probably draws too many electrons. In one such test, putting the holes twice as far apart cut those by 30%, and the line by 0.11 eV.", "binding_energy_eV": {"r²SCAN": 286.19, "RPBE": 286.12, "PBEsol": 286.13}, "shifts": [{"from": "free Ti(NEtMe)4's C bonded to 2 H, N and C", "eV": {"r²SCAN": -2.14, "RPBE": -2.16, "PBEsol": -2.1}, "initial-state_part_in_r²SCAN_eV": -0.86, "final-state_part_in_r²SCAN_eV": -1.28}], "in_r²SCAN": {"bader_charge_without_and_with_the_hole_e": [0.42, -0.73], "species'_gain_of_bader_electrons_with_the_hole": 0.52, "range_of_the_like_atoms'_initial-state_shifts_from_this_one_eV": [0.0, 0.16], "correction_for_the_hole's_images_already_included_eV": -0.15}}, {"line": "C 1s", "atom": "C6", "which_is": "C in C6H18N3Ti, bonded to 3 H and C", "atoms_like_it_with_itself": 2, "bond_lengths_ang": {"H": [1.09, 1.09, 1.09], "C": [1.53]}, "height_over_the_clean_face's_outermost_heavy_atom_ang": 4.7, "doubt": "With a hole in every cell the work function is under 2 eV, so the species probably draws too many electrons. In one such test, putting the holes twice as far apart cut those by 30%, and the line by 0.11 eV. The hole draws much of an electron from the slab, although it lies over 4 Å above the surface. That state may be weak in a spectrum, whose main line would then lie higher.", "binding_energy_eV": {"r²SCAN": 285.92, "RPBE": 285.75, "PBEsol": 285.81}, "shifts": [{"from": "free Ti(NEtMe)4's C bonded to 3 H and C", "eV": {"r²SCAN": -1.64, "RPBE": -1.81, "PBEsol": -1.66}, "initial-state_part_in_r²SCAN_eV": -0.7, "final-state_part_in_r²SCAN_eV": -0.94}], "in_r²SCAN": {"bader_charge_without_and_with_the_hole_e": [0.03, -1.15], "species'_gain_of_bader_electrons_with_the_hole": 0.66, "range_of_the_like_atoms'_initial-state_shifts_from_this_one_eV": [0.0, 0.12], "correction_for_the_hole's_images_already_included_eV": -0.08}}, {"line": "N 1s", "atom": "N7", "which_is": "surface N bonded to H and 3 Ti, and to Ti of the species", "atoms_like_it_with_itself": 2, "bond_lengths_ang": {"H": [1.02], "Ti": [2.03, 2.05, 2.1], "species Ti": [2.45]}, "height_over_the_clean_face's_outermost_heavy_atom_ang": 0.0, "binding_energy_eV": {"r²SCAN": 396.72, "RPBE": 396.67, "PBEsol": 396.84}, "shifts": [{"from": "the substrate's own line", "eV": {"r²SCAN": -0.5, "RPBE": -0.55, "PBEsol": -0.6}, "initial-state_part_in_r²SCAN_eV": -0.95, "final-state_part_in_r²SCAN_eV": 0.45}], "in_r²SCAN": {"bader_charge_without_and_with_the_hole_e": [-1.54, -1.39], "range_of_the_like_atoms'_initial-state_shifts_from_this_one_eV": [0.0, 0.14], "correction_for_the_hole's_images_already_included_eV": 0.0}}, {"line": "N 1s", "atom": "N8", "which_is": "surface N bonded to 3 Ti, and to Ti of the species", "atoms_like_it_with_itself": 1, "bond_lengths_ang": {"Ti": [1.98, 2.01, 2.02], "species Ti": [2.07]}, "height_over_the_clean_face's_outermost_heavy_atom_ang": 0.0, "binding_energy_eV": {"r²SCAN": 395.93, "RPBE": 395.92, "PBEsol": 396.15}, "shifts": [{"from": "the substrate's own line", "eV": {"r²SCAN": -1.29, "RPBE": -1.3, "PBEsol": -1.29}, "initial-state_part_in_r²SCAN_eV": -1.25, "final-state_part_in_r²SCAN_eV": -0.04}], "in_r²SCAN": {"bader_charge_without_and_with_the_hole_e": [-1.53, -1.34], "correction_for_the_hole's_images_already_included_eV": 0.0}}], "agreement_of_the_functionals": {"shifts_whose_sign_they_agree_on": 11, "shifts_whose_sign_they_disagree_on": 0, "their_mean_span": "0.13 eV, or 7% of the shifts' mean size"}, "clean_face's_top_atoms'_binding_energies_in_r²SCAN_eV": ["N bonded to H and 3 Ti, 0.0 Å deep: 396.56", "Ti bonded to 6 N, 1.1 Å deep: 454.92", "N bonded to 6 Ti, 2.3 Å deep: 397.12", "Ti bonded to 6 N, 3.5 Å deep: 454.71"], "structure": {"about": "In Å, with z along the outward normal. The atoms with lines are numbered, and the rest of the species and the slab's nearest atoms follow.", "cell_ang": [[10.347, 0.0, 0.0], [-5.174, 8.961, 0.0], [0.0, 0.0, 25.0]], "atoms": ["Ti1 0.00 0.00 0.00", "N2 -1.01 -1.43 0.93", "C3 -0.04 2.77 1.17", "N4 1.63 -0.42 1.02", "C5 -1.77 1.39 2.08", "C6 2.06 0.82 3.15", "N7 0.70 -1.75 -1.57", "N8 0.70 1.16 -1.57", "C 2.40 0.63 1.68", "C 2.11 -1.73 1.41", "H 2.61 1.67 3.57", "H 0.99 1.00 3.27", "H 2.32 -0.06 3.74", "H 3.48 0.41 1.57", "H 2.23 1.57 1.15", "H 1.53 -2.52 0.94", "H 2.05 -1.89 2.49", "H 3.17 -1.87 1.12", "C -2.95 2.34 1.84", "N -0.71 1.48 1.08", "H -3.72 2.18 2.59", "H -2.65 3.39 1.90", "H -3.39 2.17 0.85", "H -2.13 0.37 2.09", "H -1.35 1.60 3.08", "H 0.81 2.79 0.49", "H -0.70 3.61 0.91", "H 0.32 2.95 2.19", "H -1.91 -1.84 0.72", "H -0.73 -1.71 1.87", "H 0.66 -2.21 -0.67", "H 0.70 4.32 -0.61", "H -1.75 -3.27 -0.60", "Ti 1.55 2.63 -2.58", "Ti 1.58 -0.29 -2.66", "Ti -0.99 1.22 -2.68", "Ti -1.02 -1.78 -2.69", "Ti 1.59 -3.28 -2.71", "H -4.53 1.16 -0.59", "H -2.35 -0.25 -0.66", "H -1.79 2.53 -0.62", "H 3.07 -0.30 -0.62", "H 3.27 -3.29 -0.60", "H 3.36 2.69 -0.58", "N -1.79 -0.26 -1.52", "N 0.72 4.20 -1.62", "H 0.73 -4.79 -0.59", "N -1.86 -3.28 -1.61", "N -4.44 1.20 -1.60", "N -0.15 -0.30 -3.91", "N 2.44 1.20 -3.90", "H -4.50 -1.76 -0.59", "N -0.14 2.70 -3.90", "N 2.44 -1.78 -3.91"]}, "run_times": ["the ground state of a slab in VASP, in PBEsol and then RPBE and then r²SCAN (147 atoms): 5,462 s on 16 vCPUs (AMD EPYC).", "a core hole of a slab in VASP, in PBEsol and then RPBE and then r²SCAN, 8 runs (147 atoms): 3,181 to 6,392 s each on 16 vCPUs (AMD EPYC, Intel Xeon)."]}